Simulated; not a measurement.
{"series": "Films of TiRe (space group Pm-3m) with diffuse faces", "what_changes": "the face and the current's direction", "about": "These values are gathered from the members' own records, and the series may have further members that aren't given here. A pair of members is compared in the methods that have both. The methods disagree on it if two put it in opposite orders, each by more than any stated margin, and it's otherwise too close to tell if one is within that margin. Signs are counted likewise. A percentage is null where the mean size is within the margin. Agreement between methods doesn't show that they're right.", "quantities": [{"quantity": "the resistivity at 10 nm and 295 K, in µΩ cm", "methods_and_checks": ["Plane-wave PAW DFT, on perfect crystals, each at its functional's own 0 K lattice. Each film or square line is a flawless single crystal at 295 K, with the bulk's bands, and with walls that are assumed to scatter every electron diffusely. Grain boundaries, liners, surface states and confinement are left out, so the narrowest widths only show that model's limit. It's solved in the relaxation-time approximation, in which each state takes the transport time of the nearest patch of the Fermi surface in the bulk's full Boltzmann solution for scattering by phonons. A mean is over 192 evenly spread orientations, as for long grains in series. This model passed its lab check on elemental metals' films. With diffuse faces the main method differed from 16 measured rises in resistivity of thin single-crystal films, of 6 elemental metals and nearly all from one laboratory, by 39% on average (12 too low), where our limit for passing is 50%, and gave about half of the one magnet's. It differed from 12 less certain values by a factor of 1.5 on average. An earlier study of this model missed a stricter limit on more films. Lines are unchecked. No compound has a firm check. The indices count a conventional cell whose a, b and c are 3.10, 3.10 and 3.10 Å."], "members": [{"member": "(001), with the current along [100]", "r²SCAN": 9.72, "PBEsol": 8.43, "RPBE": 9.89, "r²SCAN with spin–orbit coupling": 10.7}, {"member": "(001), with the current at right angles to [100]", "r²SCAN": 9.72, "PBEsol": 8.43, "RPBE": 9.89, "r²SCAN with spin–orbit coupling": 10.7}, {"member": "(110), with the current along [001]", "r²SCAN": 9.57, "PBEsol": 8.25, "RPBE": 9.73, "r²SCAN with spin–orbit coupling": 10.3}, {"member": "(110), with the current at right angles to [001]", "r²SCAN": 9.56, "PBEsol": 8.19, "RPBE": 9.74, "r²SCAN with spin–orbit coupling": 9.21}, {"member": "(111), with the current along [10-1]", "r²SCAN": 9.73, "PBEsol": 8.39, "RPBE": 9.92, "r²SCAN with spin–orbit coupling": 9.85}, {"member": "(111), with the current at right angles to [10-1]", "r²SCAN": 9.73, "PBEsol": 8.39, "RPBE": 9.92, "r²SCAN with spin–orbit coupling": 9.85}], "agreement": {"margin": 0.1, "all methods": {"on_each_member's_sign": {"agree": 6, "disagree": 0}, "on_each_pair's_order": {"agree": 6, "disagree": 2, "too_close_to_tell": 7}}, "PBEsol against r²SCAN": {"on_each_member's_sign": {"agree": 6, "disagree": 0}, "on_each_pair's_order": {"agree": 8, "disagree": 0, "too_close_to_tell": 7}, "mean_difference": -1.33, "mean_absolute_difference_as_percent_of_the_mean_size": 13.7, "mean_absolute_difference_in_changes_between_members_as_percent_of_their_mean_size": null}, "RPBE against r²SCAN": {"on_each_member's_sign": {"agree": 6, "disagree": 0}, "on_each_pair's_order": {"agree": 8, "disagree": 0, "too_close_to_tell": 7}, "mean_difference": 0.177, "mean_absolute_difference_as_percent_of_the_mean_size": 1.8, "mean_absolute_difference_in_changes_between_members_as_percent_of_their_mean_size": null}, "r²SCAN with spin–orbit coupling against r²SCAN": {"on_each_member's_sign": {"agree": 6, "disagree": 0}, "on_each_pair's_order": {"agree": 6, "disagree": 2, "too_close_to_tell": 7}, "mean_difference": 0.43, "mean_absolute_difference_as_percent_of_the_mean_size": 5.7, "mean_absolute_difference_in_changes_between_members_as_percent_of_their_mean_size": null}}}]}